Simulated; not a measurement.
{"formula": "MgHgS2", "space_group": "P3m1", "property": "dielectric response", "method": {"name": "r²SCAN perturbation theory, at 0 K", "program": "dft", "known_error": "In our tests against measurements, in r²SCAN, electronic permittivities of main-group and closed-shell compounds were typically 4% too high (65 crystals), and static ones under 20 were 4% off (85, mostly measured at room temperature)."}, "notes": ["In our tests on crystals that have gaps under 1.5 eV and no Pb or Bi, the electronic permittivity was up to 40% off.", "The indices and the reflectance, at normal incidence, hold well below the gap and above the vibrations, and the polarisability is by Clausius and Mossotti's relation. A single permittivity is a mean over directions, and the single index and the reflectance follow from the mean electronic permittivity. The principal indices are listed lowest first, and the birefringence is their spread.", "Tensors have x along a and y in the plane of a and b, and a Born tensor is that of the atom at its site's listed position, with a row for each direction of the field. An element's sites are numbered in the structure's order.", "The listed frequencies are harmonic, at Γ and transverse, with each degenerate set given once. Stability away from Γ wasn't calculated.", "The static permittivity is for a cell that keeps its shape, so it leaves out any part from a piezoelectric strain.", "The values leave out spin–orbit coupling."], "caution": "Some of these results are doubtful; see the notes after them.", "structure": {"cell": {"a": 4.108, "c": 6.66}, "sites": [["Mg", "1a", 0, 0, 0], ["Hg", "1b", "1/3", "2/3", 0.4892], ["S", "1a", 0, 0, 0.6309], ["S", "1b", "1/3", "2/3", 0.105]], "relaxed_in": "r²SCAN", "starting_structure": "a calculated one from the Open Quantum Materials Database"}, "values": {"static_permittivity": 11.4, "electronic_permittivity": 5.72, "ionic_permittivity": 5.68, "refractive_index": 2.39, "principal_refractive_indices": [2.332, 2.419, 2.419], "birefringence": 0.087, "reflectance_below_the_gap": 0.168, "electronic_polarisability_Å3_per_formula_unit": 14.2, "static_permittivity_tensor": [[12.1, 0, 0], [0, 12.1, 0], [0, 0, 10.0]], "electronic_permittivity_tensor": [[5.85, 0, 0], [0, 5.85, 0], [0, 0, 5.44]], "born_charges_e": [{"site": "Mg", "mean": 1.99, "tensor": [[1.82, 0, 0], [0, 1.82, 0], [0, 0, 2.32]]}, {"site": "Hg", "mean": 2.51, "tensor": [[2.66, 0, 0], [0, 2.66, 0], [0, 0, 2.2]]}, {"site": "S1", "mean": -2.49, "tensor": [[-2.6, 0, 0], [0, -2.6, 0], [0, 0, -2.27]]}, {"site": "S2", "mean": -2.0, "tensor": [[-1.88, 0, 0], [0, -1.88, 0], [0, 0, -2.25]]}], "infrared_active_frequencies_cm-1": [46, 149, 197, 269, 324, 327], "permittivity_that_each_adds": [1.28, 0.58, 2.12, 0.54, 0.41, 0.76], "other_optical_frequencies_cm-1": [], "highest_polar_longitudinal_frequency_cm-1": 378}, "ground_state": {"method": "r²SCAN", "program": "dft", "energy_above_hull_meV_per_atom": 40, "magnetic_order": "none"}, "notes_on_the_results": {"notes": ["The k-mesh may be coarse for the vibrations. It wasn't refined further, since a small error in their forces would change the static permittivity by under 4%.", "The least direct gap is only 1.16 eV in r²SCAN, whose gaps are usually too narrow, so the electronic permittivity and the figures that follow from it may be too large. In our tests r²SCAN's ε∞ was 7% above measurement in GaAs, but 29% in Cu₂O, whose band edge has d states.", "Of the 5.68 that the ions add to the mean permittivity, 2.12 comes from the vibration at 197 cm⁻¹ (kinetic energy 90% S), 1.28 from that at 46 cm⁻¹ (44% S, 34% Mg and 22% Hg) and 0.76 from that at 327 cm⁻¹ (56% Mg and 44% S). The polar vibrations' mean frequency, weighted by what each adds and taken over inverse squares, is 90 cm⁻¹.", "The lowest optical vibration's kinetic energy is 44% S, 34% Mg and 22% Hg, and the highest one's 56% Mg and 44% S.", "The remaining notes are on the crystal's structure and ground state.", "Another structure of this formula, one from Alexandria in space group Pna2_1, lies 5 meV per atom below the crystal.", "Without spin–orbit coupling, a narrow gap in r²SCAN of a compound of Sb, Te, Hg or Tl can be too wide as well as too narrow."]}, "run_times": {"this_property": ["r²SCAN DFPT Γ-point phonons, permittivity and Born charges with their ground state (4 atoms, 288 k-points, 1,125-point k-mesh for the density and further k-points of its own for the field's response): 25 s on 16 vCPUs (AMD EPYC)."]}}